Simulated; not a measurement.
{"formula": "HfS2", "space_group": "P-3m1", "property": "a dopant's or impurity's charge states, levels and formation energy", "of": {"defect": "interstitial P"}, "series": ["Guests between the atoms in HfS2 (P-3m1)", "P between the atoms in different crystals"], "results": {"r²SCAN+rVV10": {"method": {"name": "r²SCAN+rVV10 supercell at one k-point, searched from several starting structures in PBEsol, corrected for its size, and set against HSE06's band edges, with the energies of the states that are stable or nearly so from a larger supercell of 108 atoms at four k-points", "program": "VASP 6.6.1 for the supercells and the alignment of the band edges, and our DFT code for the host's permittivities, gap in HSE06 and competing phases, with our own scripts for the search, the relaxations and the size correction", "known_error": "As it's run here, against 10 measured levels of interstitials (all in Si or Ge), this method was 0.08 eV off on average, or 7% of the gap (18% at worst), where guessing mid-gap is 27% off. Any that it didn't find in the gap (2) count as at its edge. That passed our mark. The tests of the method as it's run here weren't blind: the calculation, and our rules for which values count, were refined after results on those cases had been seen, though nothing was fitted to them. Formation energies were checked only for 8 interstitial 3d metals in Si, and were 0.43 eV (16%) from measured ones on average, and mostly too low.", "formation_energies": "They are VASP's, all lowered by 0.01 eV, which is our DFT code's difference from it on single points at a charge of +3, each with its own elements. That is because VASP's PAW files here are lighter."}, "values": {"host_band_gap_in_HSE06_eV": 1.85, "stable_charges": [3, -1], "further_charges_may_be_stable": true, "transition_levels": [{"charges": "+3/-1", "above_valence_band_eV": 1.47, "below_conduction_band_eV": 0.38}], "formation_energy_with_fermi_level_at_valence_band_top_eV": {"+3": -1.58, "+1": 1.54, "0": 3.05, "-1": 4.31}, "formation_energy_with_fermi_level_in_mid_gap_eV": 1.2, "growth_for_these_energies": {"favours_the_defect": "most", "chemical_potentials_from_elements_at_0_K_eV": {"P": 0.0}, "in_equilibrium_with": ["elemental P"]}, "capture_of_a_carrier": {"check_of_the_relaxation_energy": {"method": "r²SCAN+rVV10 in VASP, on its own structures, corrected for each cell's size", "in_the_first_supercell_at_one_k_point_eV": 0.55, "in_108_atoms_with_four_k_points_eV": 0.64}, "charge_before": -1, "captures": "hole", "zero_phonon_line_eV": 1.25, "relaxation_energy_eV": 0.55, "mean_phonon_energy_meV": 25, "huang_rhys_factor": null, "classical_barrier_to_nonradiative_capture_eV": 0.23, "emission_peak_if_radiative_eV": 0.71, "emission_width_at_300_K_eV": 0.41}}, "bader_charges": {"method": "Bader's partition of r²SCAN+rVV10's density in our DFT code, on VASP's structures and spins, in units of e. They are usually much smaller than formal charges.", "by_the_cell's_charge": {"+3": {"guest": 0.83, "nearest_neighbours": [{"element": "S", "count": 3, "mean_charge": -0.85, "in_the_perfect_crystal": -1.12}]}, "−1": {"guest": -0.15, "nearest_neighbours": [{"element": "Hf", "count": 1, "mean_charge": 2.07, "in_the_perfect_crystal": 2.25}, {"element": "S", "count": 1, "mean_charge": -1.04, "in_the_perfect_crystal": -1.12}]}}}, "second_code": {"method": "Our DFT code repeated the stable states in r²SCAN+rVV10 as single points on VASP's structures and spins, with its own PAW files and its own energies of the elements. It then searched each for a lower electronic state, with the spin free and the atoms held. The structures, the band edges, any change in a larger supercell and any hydrogen-like estimate are taken from the first calculation, so those aren't checked.", "levels_above_valence_band": {"(+3/−1)": {"VASP_eV": 1.47, "dft_eV": 1.46, "difference_as_percent_of_the_gap": -0.4}}, "formation_energy_from_the_elements_in_mid_gap": {"VASP_eV": 1.21, "dft_eV": 1.2, "difference_as_percent": -1.2}, "search_by_charge": {"+3": "It found no state more than 0.05 eV lower.", "−1": "It found no state more than 0.05 eV lower."}}}, "HSE06": {"method": {"name": "HSE06 supercell at one k-point, with the atoms relaxed from where r²SCAN+rVV10 left them after a search in PBEsol, and corrected for its size, with r²SCAN+rVV10's changes of energy in a larger supercell of 108 atoms at four k-points", "program": "Our DFT code, after the semilocal runs in VASP 6.6.1, with our own scripts for the search, the relaxations and the size correction", "known_error": "As it's run here, against 9 measured levels of interstitials (all in Si or Ge), this method was 0.13 eV off on average, or 12% of the gap (28% at worst), where guessing mid-gap is 26% off. Any that it didn't find in the gap (2) count as at its edge. That missed our pass mark, since it lacked over a fifth of the levels. It gave no value for 1 more. The tests of the method as it's run here weren't blind: the calculation, and our rules for which values count, were refined after results on those cases had been seen, though nothing was fitted to them."}, "values": {"host_band_gap_eV": 1.86, "stable_charges": [3, -1], "further_charges_may_be_stable": true, "transition_levels": [{"charges": "+3/-1", "above_valence_band_eV": 1.51, "below_conduction_band_eV": 0.35}]}}, "DD-RSH-CAM": {"method": {"name": "DD-RSH-CAM supercell at one k-point, with the atoms relaxed from where r²SCAN+rVV10 left them after a search in PBEsol, and corrected for its size, with r²SCAN+rVV10's changes of energy in a larger supercell of 108 atoms at four k-points", "program": "Our DFT code, after the semilocal runs in VASP 6.6.1, with our own scripts for the search, the relaxations and the size correction", "known_error": "As it's run here, against 9 measured levels of interstitials (all in Si or Ge), this method was 0.23 eV off on average, or 20% of the gap (54% at worst), and mostly too high, where guessing mid-gap is 26% off. Any that it didn't find in the gap (2) count as at its edge. That missed our pass mark, since it lacked over a fifth of the levels. It gave no value for 1 more. The tests of the method as it's run here weren't blind: the calculation, and our rules for which values count, were refined after results on those cases had been seen, though nothing was fitted to them."}, "values": {"host_band_gap_eV": 2.07, "stable_charges": [3, -1], "further_charges_may_be_stable": true, "transition_levels": [{"charges": "+3/-1", "above_valence_band_eV": 1.64, "below_conduction_band_eV": 0.43}]}}}, "formation_energy_from_the_elements_in_mid_gap": {"about": "The guest comes from its element at 0 K, and any atom that it replaces returns to its own, so no compound limits their chemical potentials. The Fermi level is in the middle of HSE06's gap, and each method has its own lowest charge there. The elements have r²SCAN's structures and magnetic orders in each method, but for weak moments and moves worth under 0.05 eV, and any change that r²SCAN found in a larger supercell is added in each. Unless it's noted otherwise, the r²SCAN and rev-vdW-DF2 values are VASP's, shifted by our DFT code's difference from it on single points in r²SCAN. The HSE06 value comes from the same code and supercells as its levels, with no dispersion forces. The rev-vdW-DF2 value comes from single points in VASP on r²SCAN's structures and spins, at each charge within 0.5 eV of the lowest in r²SCAN. HSE06's and rev-vdW-DF2's formation energies haven't been checked against measurements.", "r²SCAN+rVV10": {"program": "VASP, shifted towards our DFT code", "charge": 3, "energy_eV": 1.2}, "HSE06": {"program": "our DFT code", "charge": 3, "energy_eV": 1.21, "by_charge_with_fermi_level_at_valence_band_top_eV": {"+3": -1.58, "−1": 4.46}}, "rev-vdW-DF2": {"program": "VASP, shifted towards our DFT code", "charge": 3, "energy_eV": 0.98}, "agreement": {"on_the_sign": "they agree", "spread_eV": 0.23, "spread_as_percent_of_the_mean_size": 20}}, "explaining_quantities": {"about": "These are for the first supercell, and the charges that came out stable, except those whose energy is only an estimate. Each functional relaxes from the last one's structure, and stops once it's predicted to gain under 8 meV more (16 in r²SCAN, after its first step), so distances may be a few hundredths of an Å off its own minimum, or still the last one's. One k-point can split bonds that should be equal, by as much as 6% for a soft centre in a narrow gap, and so a splitting of that size doesn't show a real distortion. A guest's move off its site may be false too. Orbitals are Kohn–Sham ones at the supercell's one k-point, which misses the band edges, and count from that functional's own valence-band top with no correction for the cell's charge, so they aren't transition levels. The nearest atoms needn't all be bonded.", "host_band_edges_on_r²SCAN+rVV10's_structure_with_the_mean_potentials_aligned": {"r²SCAN+rVV10": {"valence_band_top_eV": 0.0, "conduction_band_bottom_eV": 1.35}, "HSE06": {"valence_band_top_eV": -0.3, "conduction_band_bottom_eV": 1.55}}, "host_static_permittivity_in_r²SCAN_principal_values": [5.4, 35.5, 35.5], "r²SCAN+rVV10": {"moments_and_shares": "within VASP's atomic spheres", "by_charge": {"+3": {"nearest_atoms_Å": {"S": [2.15, 2.15, 2.16], "Hf": [2.84]}, "largest_move_of_a_host_atom_Å": 2.52, "the_cell's_moment_μB": 0, "highest_filled_orbital": {"eV": -0.3, "percent_on_the_guest": 1}, "lowest_empty_orbital": {"eV": 1.5, "percent_on_the_guest": 1}}, "-1": {"nearest_atoms_Å": {"S": [2.09, 2.63], "Hf": [2.49, 2.59]}, "largest_move_of_a_host_atom_Å": 0.55, "the_cell's_moment_μB": 0, "highest_filled_orbital": {"eV": 0.56, "percent_on_the_guest": 20}, "lowest_empty_orbital": {"eV": 1.52, "percent_on_the_guest": 0}}}}, "HSE06": {"moments_and_shares": "Hirshfeld's and Voronoi's, in our DFT code", "by_charge": {"+3": {"nearest_atoms_Å": {"S": [2.13, 2.13, 2.14], "Hf": [2.81]}, "largest_move_of_a_host_atom_Å": 2.5, "the_cell's_moment_μB": 0, "highest_filled_orbital": {"percent_on_the_guest": 2}, "lowest_empty_orbital": {"eV": 2.02, "percent_on_the_guest": 2}}, "-1": {"nearest_atoms_Å": {"S": [2.09, 2.64], "Hf": [2.49, 2.59]}, "largest_move_of_a_host_atom_Å": 0.57, "the_cell's_moment_μB": 0, "highest_filled_orbital": {"eV": 0.64, "percent_on_the_guest": 28}, "lowest_empty_orbital": {"eV": 2.04, "percent_on_the_guest": 0}}}}, "DD-RSH-CAM": {"moments_and_shares": "Hirshfeld's and Voronoi's, in our DFT code", "by_charge": {"+3": {"nearest_atoms_Å": {"S": [2.13, 2.13, 2.14], "Hf": [2.82]}, "largest_move_of_a_host_atom_Å": 2.5, "the_cell's_moment_μB": 0, "highest_filled_orbital": {"percent_on_the_guest": 2}, "lowest_empty_orbital": {"eV": 2.23, "percent_on_the_guest": 2}}, "-1": {"nearest_atoms_Å": {"S": [2.09, 2.63], "Hf": [2.5, 2.6]}, "largest_move_of_a_host_atom_Å": 0.55, "the_cell's_moment_μB": 0, "highest_filled_orbital": {"eV": 0.65, "percent_on_the_guest": 28}, "lowest_empty_orbital": {"eV": 2.25, "percent_on_the_guest": 0}}}}}, "structure": {"host": {"relaxed_in": "r²SCAN+rVV10", "relaxed_by": "our DFT code", "cell": {"a": 3.63, "c": 5.88}, "sites": [["Hf", "1a", 0, 0, 0], ["S", "2d", "1/3", "2/3", 0.2446]], "starting_structure": "a calculated one from the Materials Project"}, "defect_in_r²SCAN+rVV10": {"supercell_vectors_Å": [[10.891, 0.0, 0.0], [5.446, 9.432, 0.0], [0.0, 0.0, 11.76]], "the_16_nearest_atoms_from_the_guest_by_charge_Å": {"+3": [["S", -1.64, 0.95, -1.01], ["S", 0.01, -1.9, -1.0], ["S", 1.67, 0.96, -0.99], ["Hf", 0.01, 0.01, 2.84], ["S", -1.96, -1.12, 1.88], ["S", 2.0, -1.11, 1.9], ["S", 0.04, 2.3, 1.93], ["Hf", -1.8, 3.19, 0.38], ["Hf", -3.67, 0.0, 0.35], ["Hf", 1.87, -3.16, 0.37], ["Hf", -1.84, -3.18, 0.36], ["Hf", 1.86, 3.19, 0.36], ["Hf", 3.7, 0.01, 0.36], ["S", -3.59, -2.08, -1.1], ["S", 0.02, 4.16, -1.08], ["S", 3.62, -2.07, -1.09]], "-1": [["S", 1.87, 0.82, -0.48], ["Hf", -0.39, 1.6, -1.86], ["Hf", 1.29, -1.39, -1.77], ["S", -2.52, 0.5, -0.55], ["S", -0.46, -0.45, 2.73], ["S", -0.64, -2.74, -0.56], ["Hf", -2.3, -1.52, -2.05], ["S", -0.41, -0.44, -3.4], ["S", -0.43, 3.75, -0.52], ["S", 1.33, 2.68, 2.55], ["S", 3.15, -0.46, 2.56], ["S", 3.19, -2.54, -0.5], ["S", -2.24, 2.68, 2.55], ["Hf", 3.28, 1.69, -2.26], ["Hf", -0.46, 1.65, 4.08], ["Hf", 1.36, -1.5, 4.08]]}}}, "notes": {"on all the methods": ["Charges from +3 to −3 were calculated, in a supercell of 54 atoms whose images lie 10.9 Å apart. There, at one mean-value k-point, away from Γ, VASP relaxed 87 defect structures with PBEsol, and then, with r²SCAN+rVV10, the best at each charge that the defect held. A relaxation stops, often at its first step in the second functional, once it is predicted to gain under 4 meV more in the first or 8 meV in the second (16 after its first step), and that gain is counted. One that runs out of steps may have up to 50 meV left. The size correction (after Kumagai and Oba) uses a static permittivity of 5 to 36 by axis. Of the structures in PBEsol, 36 began from random places, at charges of +3, +1 and −1, and one of these came to no usable end. Where PBEsol left other forms near the best there, the lowest few were relaxed in r²SCAN+rVV10 too. Last, seven in PBEsol began from the best structure of a nearby charge, which led to a lower state at a charge of 0. That stage, with its finds carried to nearby charges, lowered the first supercell's own state by 0.15 eV at +1 and 0.16 eV at 0. Since the first supercell's size can decide between close structures, three more of them, at a charge of −1, were relaxed in r²SCAN+rVV10 in a larger one too. No clearly lower state came of that.", "Only its likeliest places and some random ones were calculated, so a lower one may have been missed.", "A guest that takes a host atom's site, and leaves that atom between the others, can count as this defect too, but the search often misses such forms. The values aren't compared with those of the two as separate defects, which may cost less.", "At a charge of +3 it has in effect taken one Hf's site in the first supercell, so the atom without a site is the host's.", "Only the nearest neighbours are listed, so longer bonds may be left out.", "Every value leaves out spin–orbit coupling, which in r²SCAN+rVV10 hardly changes the host's gap.", "The host was relaxed with its symmetry kept. On a coarser k-mesh that both codes took, VASP's gap with the supercell's PAW files differs from our DFT code's in HSE06 by −0.019 eV (−1.0%), and in DD-RSH-CAM by −0.070 eV (−3.4%). The conduction-band bottom is set by our DFT code's gap, so depths below it from VASP's cells would change by as much against VASP's own.", "DD-RSH-CAM's share of exact exchange comes from the electronic permittivity in r²SCAN, and wasn't made self-consistent. Fitted to the screening in the random-phase approximation on r²SCAN's bands, its inverse range is 1.31 Å⁻¹.", "The search can still miss a lower structure. In 91 settled defects of a random sample, twelve further random starting structures at each charge that they held lowered the least energy at some Fermi level by over 0.1 eV in 11, in r²SCAN's first supercell. The median of those falls was 0.4 eV (17% of the gap), and the largest 1.9 eV. Counting unstable charges too, 27 of 424 states fell by over 0.1 eV. This record's values include no such further random structures.", "At a charge of +1 and 0, the search's last stage replaced its earlier state, for a gain of under 0.5 eV. That earlier state could still be the lower in a larger supercell or a hybrid.", "To scale any error here, 0.1 eV is 5.4% of this crystal's gap in HSE06. The tests and other runs of ours that the methods' notes cite mostly used earlier builds of the programs."], "on r²SCAN+rVV10": ["Aligned by the mean electrostatic potential, HSE06's valence-band top lies 0.30 eV below r²SCAN+rVV10's, and its conduction-band bottom 0.20 eV above r²SCAN+rVV10's, whose gap is 1.35 eV with the supercell's settings. Unless it is said below, a deep level stays put while those edges move, so its depth changes by that edge's shift.", "With r²SCAN+rVV10, VASP also relaxed the states that are stable or nearly so in a larger supercell, of 108 atoms whose images lie 13.9 Å apart, and corrected them likewise. That changed their energies by +0.76 eV at +3, +0.30 eV at +2, +0.29 eV at +1, +0.11 eV at 0 and +0.15 eV at −1. In that cell they and the perfect crystal were last relaxed with four k-points in place of one, which by itself changed their energies by up to 0.02 eV. The results include those changes, while the structures and the relaxation that follows a capture are the first cell's. Any other charge takes the change of the nearest one that was repeated. Counting from the valence-band top, the first cell alone gave (+3/−1) at 1.62 eV. A still larger cell might move (+3/−1) and the formation energy by up to as much again, either way.", "The level (+3/−1) takes more than one electron at once (negative U), and there the charge +2 lies 0.16 eV higher by a hydrogen-like estimate, +1 lies 0.18 eV higher and 0 lies 0.22 eV higher.", "At a charge of −1, it has 1 S at 2.09 Å and 1 Hf at 2.49 Å. At a charge of +3, it has 3 S at 2.15 Å, and one Hf atom has moved 2.5 Å away from it.", "At a charge of +1 it or the atoms near it can rearrange, but the best such structure that was found misses being stable by 0.18 eV where it comes nearest: it has 2 S at 2.16 Å.", "At a charge of −1 the defect can capture a hole from the valence-band top, which frees 1.25 eV. The atoms then move, by 11.6 amu^½ Å in mass-weighted distance, and give 0.55 eV to phonons, so the emission peaks at 0.71 eV. Of that relaxation, 0.16 eV is the correction for the cell's size, mostly for the ions' polarisation beyond it. The motion and its forces are only those within the cell. By the forces that set off that motion, the phonons' mean energy is 25 meV. That makes the band 0.28 eV wide at half its height in the cold, and 0.41 eV at 300 K. The two states' parabolas cross 0.23 eV up, which is the classical barrier to capture without light. Any error in HSE06's gap passes into these energies. The two charges' structures weren't found in matching places and orientations, and copies that are alike in the crystal can differ in energy in this supercell at its one k-point. So the final state was relaxed again from its copy nearest the initial structure, and ended 0.06 eV higher. The forces lead towards that copy, so the relaxation and distance above are to it. This capture is at the level (0/−1), 1.25 eV above the valence-band top and 0.60 eV below the conduction-band bottom. That isn't among the levels above, since the state at a charge of 0 misses being stable by 0.22 eV where it comes nearest. In that state, with one unpaired electron and 36% of the atoms' spin on one P, it has 2 S at 2.14 to 2.48 Å and 1 Hf at 2.48 Å. Stiff modes rule the phonons' mean energy, and far softer ones the atoms' motion, so that Huang–Rhys factor can't be trusted. In our tests of an earlier version of this method in GaN, emission peaks were 0.15 to 0.9 eV too low, or 4 to 26% of its gap.", "At a charge of +3 at least one starting structure didn't settle, or moved atoms too far out for this cell, and is left out. The search stops at a charge of +3, though the defect may have more electrons to lose. So a level may be missing, and the formation energy too high where the Fermi level is low.", "With the Fermi level less than 0.53 eV above the valence-band top its energy is below zero, so it would form until it had pushed the Fermi level back.", "The chemical potentials rest on energies at 0 K in r²SCAN+rVV10, by our DFT code, of the elements, the host and any competing phases, each relaxed within its symmetry and searched for lower magnetic states in small cells. Those phases were picked from lists of known and predicted crystals by earlier calculations and learned potentials' estimates, so one may have been missed. Unmeasured cells that seem to be only the host with a little of the guest weren't counted."], "on HSE06": ["Our DFT code then relaxed the perfect cell and five of the defect's structures in HSE06, on the same lattice but without dispersion forces. The perfect cell's atoms moved by up to 0.01 Å, which gained 0.01 eV, and the defect's structures were given the same moves beforehand. The valence-band top and the gap of 1.86 eV are HSE06's by our DFT code for the crystal's own cell, whose atoms were relaxed likewise, but on a k-mesh and with its symmetry kept. That widened the gap by 0.01 eV.", "At each structure's end our DFT code searched for a lower electronic state, with the net spin free. The atoms were held in that search, so it can miss a state that is lower only once they have moved. For the states that count it found none more than 0.03 eV lower.", "With r²SCAN+rVV10, VASP also relaxed the states that are stable or nearly so in a larger supercell, of 108 atoms whose images lie 13.9 Å apart, and corrected them likewise. That changed their energies by +0.76 eV at +3, +0.30 eV at +2, +0.29 eV at +1, +0.11 eV at 0 and +0.15 eV at −1. In that cell they and the perfect crystal were last relaxed with four k-points in place of one, which by itself changed their energies by up to 0.02 eV. HSE06 wasn't run in that cell, and its energies at those charges are given the same changes. A still larger cell might move a level by up to as much again, either way. Any other charge takes the change of the nearest one that was repeated.", "As the Fermi level rises through the gap, the defect's charge goes from +3 to −1. (+3/−1) lies 1.51 eV above the valence-band top and 0.35 eV below the conduction-band bottom. It takes more than one electron at once (negative U), and there the charge +2 lies 0.13 eV higher by a hydrogen-like estimate, +1 lies 0.17 eV higher and 0 lies 0.34 eV higher.", "Counting from the valence-band top, the study from r²SCAN+rVV10's energies, in HSE06's gap of 1.85 eV on r²SCAN's structure, has (+3/−1) at 1.47 eV.", "At a charge of −1, it has 1 S at 2.09 Å and 1 Hf at 2.49 Å. At a charge of +3, it has 3 S at 2.14 Å, and one Hf atom has moved 2.5 Å away from it.", "At a charge of +1 it can rearrange, but the best such structure that was found misses being stable by 0.17 eV where it comes nearest: it has 2 S at 2.15 Å.", "The defect's own relaxation in HSE06 gained 0.04 eV at +3, 0.05 eV at +2, 0.02 eV at +1, 0.03 eV at 0 and 0.03 eV at −1.", "The following capture's numbers are only for information, and aren't settled, since one of its two states isn't counted as stable. At a charge of −1 the defect can capture a hole from the valence-band top, which frees 1.17 eV. The atoms then move, by 11.7 amu^½ Å in mass-weighted distance, and give 0.50 eV to phonons, so the emission peaks at 0.67 eV. Of that relaxation, 0.17 eV is the correction for the cell's size, mostly for the ions' polarisation beyond it. The motion and its forces are only those within the cell. By the forces that set off that motion, the phonons' mean energy is 28 meV, and so the Huang–Rhys factor is 18. That makes the band 0.28 eV wide at half its height in the cold, and 0.40 eV at 300 K. The two states' parabolas cross 0.23 eV up, which is the classical barrier to capture without light. Any error in HSE06's gap passes into these energies. The two charges' structures weren't found in matching places and orientations, and copies that are alike in the crystal can differ in energy in this supercell at its one k-point. So the final state was relaxed again from its copy nearest the initial structure, and ended 0.05 eV higher. The forces lead towards that copy, so the relaxation and distance above are to it. This capture is at the level (0/−1), 1.17 eV above the valence-band top and 0.69 eV below the conduction-band bottom. That isn't among the levels above, since the state at a charge of 0 misses being stable by 0.34 eV where it comes nearest. In that state, with one unpaired electron and 37% of the atoms' spin on one P, it has 2 S at 2.12 to 2.52 Å and 1 Hf at 2.47 Å.", "At a charge of +3 at least one starting structure didn't settle, or moved atoms too far out for this cell, and is left out. The search stops at a charge of +3, though the defect may have more electrons to lose. So a level may be missing where the Fermi level is low."], "on DD-RSH-CAM": ["Our DFT code then relaxed the perfect cell and five of the defect's structures in DD-RSH-CAM, on the same lattice but without dispersion forces. The perfect cell's atoms moved by up to 0.01 Å, which gained 0.02 eV, and the defect's structures were given the same moves beforehand. The valence-band top and the gap of 2.07 eV are DD-RSH-CAM's by our DFT code for the crystal's own cell, whose atoms were relaxed likewise, but on a k-mesh and with its symmetry kept. That hardly changed the gap. DD-RSH-CAM's share of exact exchange falls from 100% at short range to 13% at long range, which is the inverse of the crystal's electronic permittivity, and is half way between at 0.4 Å. Where a band edge is made of d levels whose shell isn't full, DD-RSH-CAM's gap can be far too wide: by 1 to 3 eV in the monoxides from MnO to NiO (Liu et al., 2020, J. Phys.: Condens. Matter 32, 015502). In our tests it is 0.7 eV too wide in TiO₂, whose shell is empty, and in LiCoO₂, whose cobalt has no moment, it is 6.5 eV where HSE06 gives 4.2.", "At each structure's end our DFT code searched for a lower electronic state, with the net spin free. The atoms were held in that search, so it can miss a state that is lower only once they have moved. For the states that count it found none more than 0.03 eV lower.", "With r²SCAN+rVV10, VASP also relaxed the states that are stable or nearly so in a larger supercell, of 108 atoms whose images lie 13.9 Å apart, and corrected them likewise. That changed their energies by +0.76 eV at +3, +0.30 eV at +2, +0.29 eV at +1, +0.11 eV at 0 and +0.15 eV at −1. In that cell they and the perfect crystal were last relaxed with four k-points in place of one, which by itself changed their energies by up to 0.02 eV. DD-RSH-CAM wasn't run in that cell, and its energies at those charges are given the same changes. A still larger cell might move a level by up to as much again, either way. Any other charge takes the change of the nearest one that was repeated.", "As the Fermi level rises through the gap, the defect's charge goes from +3 to −1. (+3/−1) lies 1.64 eV above the valence-band top and 0.43 eV below the conduction-band bottom. It takes more than one electron at once (negative U), and there the charge +2 lies 0.21 eV higher by a hydrogen-like estimate, +1 lies 0.20 eV higher and 0 lies 0.35 eV higher.", "Counting from the valence-band top, the study from r²SCAN+rVV10's energies, in HSE06's gap of 1.9 eV, has (+3/−1) at 1.47 eV. That puts (+3/−1) 0.38 eV below HSE06's conduction-band bottom.", "At a charge of −1, it has 1 S at 2.09 Å and 1 Hf at 2.50 Å. At a charge of +3, it has 3 S at 2.13 Å, and one Hf atom has moved 2.5 Å away from it.", "At a charge of +1 it can rearrange, but the best such structure that was found misses being stable by 0.20 eV where it comes nearest: it has 2 S at 2.15 Å.", "The defect's own relaxation in DD-RSH-CAM gained 0.03 eV at +3, 0.04 eV at +2, 0.01 eV at +1, 0.02 eV at 0 and 0.02 eV at −1.", "The following capture's numbers are only for information, and aren't settled, since one of its two states isn't counted as stable. At a charge of −1 the defect can capture a hole from the valence-band top, which frees 1.29 eV. The atoms then move, by 11.7 amu^½ Å in mass-weighted distance, and give 0.49 eV to phonons, so the emission peaks at 0.80 eV. Of that relaxation, 0.17 eV is the correction for the cell's size, mostly for the ions' polarisation beyond it. The motion and its forces are only those within the cell. By the forces that set off that motion, the phonons' mean energy is 28 meV, and so the Huang–Rhys factor is 18. That makes the band 0.28 eV wide at half its height in the cold, and 0.39 eV at 300 K. The two states' parabolas cross 0.32 eV up, which is the classical barrier to capture without light. Any error in DD-RSH-CAM's gap passes into these energies. The two charges' structures weren't found in matching places and orientations, and copies that are alike in the crystal can differ in energy in this supercell at its one k-point. So the final state was relaxed again from its copy nearest the initial structure, and ended 0.05 eV higher. The forces lead towards that copy, so the relaxation and distance above are to it. This capture is at the level (0/−1), 1.29 eV above the valence-band top and 0.77 eV below the conduction-band bottom. That isn't among the levels above, since the state at a charge of 0 misses being stable by 0.35 eV where it comes nearest. In that state, with one unpaired electron and 36% of the atoms' spin on one P, it has 2 S at 2.12 to 2.51 Å and 1 Hf at 2.48 Å.", "At a charge of +3 at least one starting structure didn't settle, or moved atoms too far out for this cell, and is left out. The search stops at a charge of +3, though the defect may have more electrons to lose. So a level may be missing where the Fermi level is low."]}, "run_times": ["HSE06 single point, with a search for lower states, in our DFT code, 2 runs (54 to 55 atoms): 207 to 554 s each on 8 vCPUs (AMD EPYC, Intel Xeon).", "HSE06 relaxation, with a search for lower states, in our DFT code, 7 runs (54 to 55 atoms): 173 to 701 s each on 8 vCPUs (AMD EPYC, Intel Xeon).", "HSE06 band edges of the host in our DFT code (3 atoms): 7 s on 16 vCPUs (AMD EPYC).", "HSE06 relaxation of the host's own cell in our DFT code (3 atoms): 13 s on 8 vCPUs (Intel Xeon).", "HSE06 band edges of the host in our DFT code (3 atoms): 11 s on 8 vCPUs (AMD EPYC).", "DD-RSH-CAM single point, with a search for lower states, in our DFT code, 2 runs (54 to 55 atoms): 289 to 517 s each on 8 vCPUs (AMD EPYC).", "DD-RSH-CAM relaxation, with a search for lower states, in our DFT code, 7 runs (54 to 55 atoms): 166 to 1,215 s each on 8 vCPUs (AMD EPYC, Intel Xeon).", "DD-RSH-CAM band edges of the host in our DFT code (3 atoms): 7 s on 16 vCPUs (AMD EPYC).", "DD-RSH-CAM relaxation of the host's own cell in our DFT code (3 atoms): 11 s on 8 vCPUs (AMD EPYC).", "DD-RSH-CAM band edges of the host in our DFT code (3 atoms): 16 s on 8 vCPUs (Intel Xeon).", "HSE06 single point of a reference in our DFT code (4 atoms): 9 s on 8 vCPUs (AMD EPYC).", "r²SCAN+rVV10 single point, with a search for lower states, in our DFT code, 3 runs (54 to 55 atoms): 45 to 132 s each on 8 vCPUs (AMD EPYC, Intel Xeon).", "r²SCAN+rVV10 single point of a reference in our DFT code (4 atoms): 6 s on 8 vCPUs (Intel Xeon)."]}